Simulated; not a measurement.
{"formula": "Sc5CoNi2In2", "space_group": "P4/mbm", "property": "a calculation that gave no result", "of": {"calculation": "magnetocrystalline anisotropy", "settings": {"functional": "r2SCAN", "self-consistent": false}}, "method": {"name": "magnetocrystalline anisotropy, for the crystal as relaxed in r²SCAN", "program": "dft"}, "notes": ["The remaining notes are on the crystal's structure and ground state.", "r²SCAN puts the magnetic metals Cr, Fe and Co too low in energy beside many of their compounds, so one that has been made can seem unstable, most of all where that element is among its competing phases.", "r²SCAN can give a metal moments that are too large, or that the real one lacks, and can choose the wrong order."], "structure": {"cell": {"a": 10.801, "c": 3.205}, "sites": [["Sc", "2c", 0, 0.5, 0.5], ["Sc", "8j", 0.0641, 0.1953, 0.5], ["Co", "2a", 0, 0, 0], ["Ni", "4g", 0.3681, 0.8681, 0], ["In", "4g", 0.1764, 0.6764, 0]], "relaxed_in": "r²SCAN", "starting_structure": "a calculated one from the Alexandria database"}, "ground_state": {"method": "r²SCAN", "program": "dft", "energy_above_hull_meV_per_atom": 90, "magnetic_order": "antiferromagnetic"}, "notes_on_the_results": {"notes": ["The anisotropy is not settled, since the spins' response to spin–orbit coupling comes out unstable. An unstable response may be the method's fault, or the calculated collinear order may be no minimum."]}, "run_times": {"this_calculation": ["r²SCAN single point with force-theorem magnetic anisotropy, stopped by an error, 3 runs (20 atoms, 108 k-points, spin-polarised): 1.8 to 6.2 min each on 16 vCPUs (Intel Xeon), summing to 11 min."]}}